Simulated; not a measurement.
{"formula": "BaMoCl6", "space_group": "R-3", "property": "effective masses", "method": {"name": "r²SCAN+U+rVV10 without spin–orbit coupling or phonons, as the bare bands' conductivity masses, averaged over each edge's carriers at 300 K", "program": "The DFT code and BoltzTraP2 26.3.1", "known_error": "We have no test on magnets, whose masses depend strongly on the functional and the U."}, "notes": ["A carrier's mass is the harmonic mean over directions.", "The distance to the next band is the least at one k-point, among the states within 0.1 eV of the edge.", "A density-of-states mass is that of one band with both spins which would hold as many carriers.", "The moments are held in their order, which a real crystal may have lost at 300 K. Another order, even of nearly the same energy, can halve or double a heavy mass.", "These masses can depend strongly on the U, and with the same U two codes differed by a quarter in one of our tests. Real carriers in such a crystal may hop as small polarons, which are left out.", "Coordinates of k are in the reciprocal axes of the conventional cell.", "The remaining notes are on the crystal's structure and ground state.", "r²SCAN+U+rVV10 can choose the wrong magnetic order, or give one to a crystal that really has none."], "caution": "The crystal's structure or ground state is in some doubt; see the notes after the results.", "values": {"electron_mass_mₑ": 1.5, "electron_masses_by_direction_mₑ": {"in the ab plane": 1.6, "along c": 1.3}, "electron_density_of_states_mass_mₑ": 0.85, "effective_density_of_conduction_states_at_300_K_per_cm3": 2e+19, "conduction_bottom_at": "Γ", "distance_to_the_next_conduction_band_of_its_spin_eV": 2.64, "distance_to_the_conduction_bottom_of_the_other_spin_eV": 1.31, "hole_mass_mₑ": 2.7, "hole_masses_by_direction_mₑ": {"in the ab plane": 2.2, "along c": 4.3}, "hole_density_of_states_mass_mₑ": 4.1, "effective_density_of_valence_states_at_300_K_per_cm3": 2.1e+20, "valence_top_at": "zone-boundary point k = (0.5, 0, 0.5)", "distance_to_the_next_valence_band_of_its_spin_eV": 0.11, "distance_to_the_valence_top_of_the_other_spin_eV": 0.7}, "structure": {"cell": {"a": 6.554, "c": 18.156}, "sites": [["Ba", "3a", 0, 0, 0], ["Mo", "3b", 0, 0, 0.5], ["Cl", "18f", 0.0067, 0.4055, 0.091]], "relaxed_in": "r²SCAN+U+rVV10 (U = 2.7 eV on Mo)", "starting_structure": "a calculated one from the Alexandria database"}, "ground_state": {"method": "r²SCAN+U+rVV10", "program": "dft", "energy_above_hull_meV_per_atom": 48, "magnetic_order": "ferromagnetic"}, "notes_on_the_results": {"notes": ["The remaining notes are on the crystal's structure and ground state.", "The gap in r²SCAN+U+rVV10 may be too narrow, but a U on Mo or W can also open a gap in a crystal that is really a metal."]}, "run_times": {"this_property": ["r²SCAN+U+rVV10 single point with band energies, 5 runs (8 atoms, 200 k-points, spin-polarised): from 8 s (bands at 43 k-points) to 25 s (bands at 275 k-points) on 16 vCPUs (Intel Xeon), summing to 86 s.", "BoltzTraP2, band interpolation and Boltzmann transport (8 atoms, 3 bands, 568 irreducible k-points): 5 s on 4 vCPUs (Intel Xeon).", "Together these used 23 vCPU-minutes."]}}